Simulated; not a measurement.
{"conductor": "Rh (fcc)", "grain_boundary": "asymmetric 52.2° boundary (3 -4 0)/(2 -11 10) (Σ75)", "guest": "C", "series": ["One C atom in each repeat of the asymmetric 52.2° boundary (3 -4 0)/(2 -11 10) (Σ75) of Rh (fcc)"], "method_of_the_energies": "Plane-wave PAW DFT in our DFT code, at 0 K, without vibrations or spin–orbit coupling. The periodic cell has 236 atoms, and two boundaries about 15 Å apart, which an inversion makes alike. r²SCAN relaxed its atoms (to 0.015 eV/Å, on a coarser mesh, and without the program's test for saddles) and its third vector. The energies are single points on a mesh of 20 k-points in the whole zone, in a single layer along the normal, with a Gaussian smearing of 0.15 eV extrapolated to none, and with the search for lower electronic states on. Those in PBEsol and RPBE are on r²SCAN's structures, scaled evenly to each method's own bulk volume. The plane waves fade out smoothly around 540 eV in r²SCAN, 510 eV in PBEsol and 510 eV in RPBE. The segregation energy is the cost of moving the guest to the boundary from the perfect crystal, so a negative one favours the boundary. In the perfect crystal the guest has the lowest of 3 forms that r²SCAN relaxed, in holes that a learned potential proposed or in an atom's place. That cell is fixed, and has 144 sites and 72 k-points. Any of the host's atoms that are gained or lost count at the bulk's energy. The clean boundary has the same cutoffs and k-points.", "method_of_the_resistance": "Landauer transmission at zero bias between two semi-infinite perfect crystals, from plane-wave PAW DFT in our DFT code, in r²SCAN, PBEsol and LAK (the meta-GGA of Lebeda, Aschebrock and Kümmel), all on one structure. The junction's potential comes from a slab of 353 atoms, with about 15 Å or more of each crystal, k-points that span 38 Å or more, a Gaussian smearing of 0.1 eV and no search for lower electronic states. Each crystal's potential comes from a bulk run of its own. The plane waves fade out smoothly around 540 eV in r²SCAN, 510 eV in PBEsol and 570 eV in LAK. The conductance per area, G, is averaged over the electrons' energies at 300 K, with the atoms at rest, and is summed over 52 inequivalent k-points in r²SCAN, on a fixed mesh of 10×10. With G₁ and G₂ the perfect crystals' ballistic conductances, the specific resistance is 1/G − (1/G₁ + 1/G₂)/2, a formula that takes the arriving electrons' directions to be randomised. 1 fΩ m² is 10⁻¹⁵ Ω m². The junction is one boundary of the periodic cell, cut midway to the next on each side, and not relaxed again. The program's second, refined self-consistent run was left out.", "structure_found_by": "The clean boundary is the lowest that r²SCAN relaxed after a search on learned potentials. The learned potential PET-MAD relaxed one C atom in each of 190 of the boundary's holes, which gave 141 unlike sites that lie within 4 Å of its plane and beside a disturbed atom. This series takes that potential's three lowest, and others spread evenly over its ranks. This one was number 1 from the lowest, and r²SCAN relaxed it, with no annealing. The guests repeat with the cell.", "tests": "For three lone O and C atoms at such boundaries in Ru and Cu, finer meshes at the boundary changed the segregation energy by at most 0.025 eV (2.5%). A finer sum over k-points, with 15 Å of each crystal in place of 11, changed the added resistance by at most 3% of itself. Thicker grains weren't tested with a guest. Without one, grains about 1.7 times as thick changed the resistance by 7% in MoSi2, by 4% in Cu and by under 2% in seven other conductors. On 15 ordered grain boundaries in 11 conductors, 25 Å of each crystal in the slab changed the resistance by at most 0.5%. As a second code, SIESTA with TBtrans repeated 21 of our smaller general boundaries and faults in PBEsol, on the same structures and by the same formula. Of those, 9 had guests, and all were drawn at random. Our DFT code's whole resistance differed from SIESTA's by a median 0.9%, and by at most 19%.", "lab_check": "We found no usable measurement of what a known amount of an impurity adds to a boundary's resistance. On elemental metals' clean boundaries this method missed its lab check, as in earlier studies, since real polycrystals resisted up to several times as much. These energies haven't been compared with measurements.", "geometry": {"chosen": "At random, from the boundaries with unlike planes on the two sides that fit a small periodic cell, are turned by over 15° and lie over 10° from a symmetric one, leaving out those near Σ3 to Σ11. It stands for a general boundary, but isn't a draw from a real film's.", "lower grain": {"plane": "(3 -4 0)", "along_x": "[4 3 1]"}, "upper grain": {"plane": "(2 -11 10)", "along_x": "[5 0 -1]"}, "disorientation_deg": 52.2, "that_smallest_equivalent_rotation's_axis_from_the_boundary's_normal_deg": 90, "sigma": 75, "largest_strain_of_either_grain_in_the_plane_percent": 0.0, "r²SCAN_lattice_constants_A": [3.801, 3.801, 3.801]}, "guests_per_nm2": 0.92, "segregation_energy_eV": {"r²SCAN": -0.8, "PBEsol": -0.86, "RPBE": -0.66}, "resistance": {"r²SCAN": {"specific_resistance_fOhm_m2": 0.414, "conductance_per_fOhm_m2": 1.185, "perfect_crystal's_ballistic_conductance_per_fOhm_m2": {"lower grain": 2.34, "upper grain": 2.32}, "percent_of_channels_reflected": {"lower grain": 49.3, "upper grain": 48.8}, "percent_that_must_reflect_for_want_of_a_channel_at_the_same_wavevector_of_this_cell": {"lower grain": 3.0, "upper grain": 2.0}, "change_in_the_resistance_on_every_other_k_point_percent": 0.6}, "PBEsol": {"specific_resistance_fOhm_m2": 0.424, "conductance_per_fOhm_m2": 1.168, "perfect_crystal's_ballistic_conductance_per_fOhm_m2": {"lower grain": 2.33, "upper grain": 2.3}, "percent_of_channels_reflected": {"lower grain": 49.8, "upper grain": 49.2}, "percent_that_must_reflect_for_want_of_a_channel_at_the_same_wavevector_of_this_cell": {"lower grain": 3.0, "upper grain": 2.0}, "change_in_the_resistance_on_every_other_k_point_percent": 0.5}, "LAK": {"specific_resistance_fOhm_m2": 0.404, "conductance_per_fOhm_m2": 1.204, "perfect_crystal's_ballistic_conductance_per_fOhm_m2": {"lower grain": 2.35, "upper grain": 2.33}, "percent_of_channels_reflected": {"lower grain": 48.8, "upper grain": 48.4}, "percent_that_must_reflect_for_want_of_a_channel_at_the_same_wavevector_of_this_cell": {"lower grain": 3.0, "upper grain": 2.0}, "change_in_the_resistance_on_every_other_k_point_percent": 0.2}}, "its_range_across_methods_as_percent_of_their_mean": 4.9, "resistivity_that_one_such_boundary_across_a_line_every_10_nm_would_add_uOhm_cm": {"r²SCAN": 4.14, "PBEsol": 4.24, "LAK": 4.04}, "the_clean_boundary": {"r²SCAN_energy_J_m2": 1.53, "specific_resistance_fOhm_m2": {"r²SCAN": 0.414, "PBEsol": 0.423, "LAK": 0.403}}, "added_resistance": {"fOhm_m2": {"r²SCAN": 0.0, "PBEsol": 0.001, "LAK": 0.001}, "as_percent_of_the_clean": {"r²SCAN": 0.1, "PBEsol": 0.1, "LAK": 0.2}, "agreement": "It's within our margin of 1.5% in every method.", "fOhm_m2_on_every_other_k_point": {"r²SCAN": 0.001, "PBEsol": 0.0, "LAK": 0.002}}, "the_boundary": {"about": "In r²SCAN, against the perfect crystal with as many atoms. An atom is disturbed if its dozen or so nearest neighbours lie, as a root mean square, over 0.27 Å from their places on either side. Those counts, the distances and the holes are of the host's atoms alone. A guest's neighbours reach to 1.25 times its shortest bond to another element, allowing for the atoms' sizes.", "guests": [{"height_over_the_boundary's_plane_A": 0.4, "neighbours_A": [["Rh", 1.99], ["Rh", 2.02], ["Rh", 2.03], ["Rh", 2.05], ["Rh", 2.11], ["Rh", 2.14]], "Voronoi_volume_A3": 8.9, "Bader_charge_e": -0.58}], "the_guest_in_the_bulk": {"sort": "an added atom", "neighbours_A": [["Rh", 2.0], ["Rh", 2.0], ["Rh", 2.0], ["Rh", 2.0], ["Rh", 2.0], ["Rh", 2.0]], "Voronoi_volume_A3": 8.0, "Bader_charge_e": -0.59}, "farthest_that_a_host_atom_moved_A": 0.2, "with_the_guests": {"repeat's_area_A2": 108.3, "excess_volume_A3_per_A2": 0.33, "disturbed_atoms_per_nm2": 36.0, "thickness_of_their_layer_A": 7.6, "change_in_pairs_within_3.24_A_per_nm2": {"Rh–Rh": -21.2}, "shortest_distances_A": {"Rh–Rh": {"here": 2.45, "in_the_bulk": 2.69}}, "roomiest_hole's_distance_to_its_atoms_A": {"here": 2.14, "in_the_bulk": 1.9}}, "clean": {"repeat's_area_A2": 108.3, "excess_volume_A3_per_A2": 0.29, "disturbed_atoms_per_nm2": 36.0, "thickness_of_their_layer_A": 7.5, "change_in_pairs_within_3.24_A_per_nm2": {"Rh–Rh": -22.2}, "shortest_distances_A": {"Rh–Rh": {"here": 2.46, "in_the_bulk": 2.69}}, "roomiest_hole's_distance_to_its_atoms_A": {"here": 2.19, "in_the_bulk": 1.9}}}, "structure": {"repeat_in_the_plane_A": [[9.6897, 0.0, 0.0], [2.2361, 11.1804, 0.0]], "lower_crystal": {"fills_the_heights_below_A": 0.0, "vectors_A": [[0.7454, 3.7268, 0.0], [-8.9443, 3.7268, 0.0], [-2.6088, 0.5218, 0.3801]], "atoms_A": [["Rh", 6.895, 3.466, -0.19]]}, "atoms_between_A": [["Rh", 5.024, 7.709, 0.183], ["Rh", 3.544, 0.262, 0.193], ["Rh", 4.291, 3.989, 0.194], ["Rh", 2.425, 8.235, 0.561], ["Rh", 0.935, 0.782, 0.578], ["Rh", 1.678, 4.509, 0.582], ["Rh", 9.499, 8.753, 0.924], ["Rh", 8.011, 1.303, 0.944], ["Rh", 8.764, 5.041, 0.963], ["Rh", 5.41, 1.831, 1.329], ["Rh", 6.888, 9.273, 1.332], ["Rh", 6.15, 5.556, 1.336], ["Rh", 3.537, 6.066, 1.698], ["Rh", 4.291, 9.807, 1.713], ["Rh", 2.801, 2.351, 1.716], ["Rh", 11.367, 10.321, 2.076], ["Rh", 10.622, 6.601, 2.084], ["Rh", 9.872, 2.87, 2.092], ["Rh", 8.749, 10.835, 2.45], ["Rh", 8.005, 7.127, 2.474], ["Rh", 7.269, 3.4, 2.479], ["Rh", 3.915, 0.201, 2.84], ["Rh", 4.657, 3.916, 2.851], ["Rh", 5.39, 7.632, 2.852], ["Rh", 2.801, 8.163, 3.208], ["Rh", 1.308, 0.72, 3.243], ["Rh", 2.045, 4.416, 3.244], ["Rh", 8.368, 1.229, 3.576], ["Rh", 9.882, 8.68, 3.587], ["Rh", 9.127, 4.968, 3.616], ["Rh", 7.242, 9.206, 3.981], ["Rh", 5.785, 1.757, 4.007], ["Rh", 6.517, 5.494, 4.011], ["Rh", 4.66, 9.764, 4.352], ["Rh", 3.899, 5.979, 4.373], ["Rh", 3.174, 2.273, 4.384], ["Rh", 1.32, 6.509, 4.722], ["Rh", 2.074, 10.235, 4.737], ["Rh", 0.545, 2.778, 4.755], ["Rh", 9.091, 10.741, 5.071], ["Rh", 8.374, 7.054, 5.12], ["Rh", 7.638, 3.345, 5.195], ["Rh", 5.053, 3.821, 5.461], ["Rh", 4.305, 0.169, 5.493], ["Rh", 5.764, 7.571, 5.542], ["Rh", 3.198, 8.096, 5.837], ["Rh", 2.352, 4.272, 5.951], ["Rh", 1.716, 0.699, 5.981], ["Rh", 8.739, 1.046, 6.145], ["Rh", 10.287, 8.582, 6.205], ["Rh", 9.485, 4.916, 6.29], ["Rh", 6.869, 5.498, 6.666], ["Rh", 7.634, 9.134, 6.672], ["Rh", 6.213, 1.753, 6.757], ["Rh", 5.118, 9.677, 6.921], ["Rh", 4.263, 5.796, 7.057], ["Rh", 1.725, 6.498, 7.328], ["Rh", 10.187, 2.699, 7.374], ["Rh", 2.518, 10.268, 7.535], ["Rh", 9.544, 10.519, 7.609], ["Rh", 8.825, 6.955, 7.714], ["Rh", 4.009, 3.161, 7.739], ["Rh", 4.333, 0.455, 8.042], ["Rh", 7.849, 3.849, 8.262], ["Rh", 3.723, 7.978, 8.362], ["Rh", 6.296, 7.644, 8.414], ["Rh", 8.197, 1.382, 8.615], ["Rh", 10.765, 8.505, 8.799], ["Rh", 1.752, 4.459, 8.818], ["C", 3.753, 4.825, 8.861], ["Rh", 2.15, 1.672, 8.937], ["Rh", 5.693, 5.106, 9.201], ["Rh", 4.643, 10.301, 9.291], ["Rh", 5.875, 2.302, 9.43], ["Rh", 8.383, 10.891, 9.76], ["Rh", 8.539, 8.294, 9.829], ["Rh", 9.192, 5.552, 9.852], ["Rh", 9.661, 2.926, 10.023], ["Rh", 0.23, 0.234, 10.142], ["Rh", 3.285, 6.197, 10.305], ["Rh", 3.652, 3.438, 10.482], ["Rh", 2.87, 8.85, 10.53], ["Rh", 3.975, 0.793, 10.681], ["Rh", 6.481, 9.311, 10.804], ["Rh", 6.897, 6.681, 10.895], ["Rh", 7.329, 4.003, 10.96], ["Rh", 7.722, 1.341, 11.188], ["Rh", 10.27, 9.851, 11.267], ["Rh", 10.65, 7.234, 11.32], ["Rh", 1.371, 4.6, 11.505], ["Rh", 1.765, 1.895, 11.65], ["Rh", 4.347, 10.443, 11.905], ["Rh", 4.701, 7.763, 11.976], ["Rh", 5.101, 5.116, 12.009], ["Rh", 5.471, 2.456, 12.135], ["Rh", 8.079, 10.957, 12.349], ["Rh", 8.415, 8.301, 12.459], ["Rh", 8.81, 5.662, 12.503], ["Rh", 9.196, 2.998, 12.652], ["Rh", 9.543, 0.331, 12.824], ["Rh", 2.836, 6.207, 13.024], ["Rh", 2.473, 8.863, 13.042], ["Rh", 3.215, 3.543, 13.141], ["Rh", 3.609, 0.893, 13.347], ["Rh", 6.213, 9.41, 13.491], ["Rh", 6.58, 6.748, 13.574], ["Rh", 6.945, 4.092, 13.656], ["Rh", 7.316, 1.429, 13.824], ["Rh", 9.924, 9.947, 13.982], ["Rh", 10.296, 7.296, 14.073], ["Rh", 0.978, 4.638, 14.161], ["Rh", 1.358, 1.973, 14.313], ["Rh", 3.971, 10.506, 14.517], ["Rh", 4.346, 7.839, 14.623], ["Rh", 4.715, 5.179, 14.648], ["Rh", 5.095, 2.531, 14.824], ["Rh", 7.702, 11.052, 15.005], ["Rh", 8.062, 8.395, 15.115]], "upper_crystal": {"fills_the_heights_above_A": 15.152, "vectors_A": [[9.6897, 0.0, 0.0], [2.2361, 11.1804, 0.0], [0.3727, -2.6585, 0.1267]], "atoms_A": [["Rh", 8.443, 5.731, 15.216]]}}, "run_times": ["relaxations of the guest in the boundary's holes, on the learned potential PET-MAD (236 atoms): 801 s on 32 vCPUs (AMD EPYC).", "r²SCAN relaxation of the boundary with its guest, in our DFT code (236 atoms): 383 s on 32 vCPUs (Intel Xeon).", "r²SCAN single points of the grains' perfect crystals, in our DFT code, 2 runs (1 atoms): 9 to 11 s each on one H200.", "r²SCAN relaxation of the clean boundary, in our DFT code (234 atoms): 13 s on one H200.", "relaxations of the guest in the perfect crystal's holes, on the learned potential PET-MAD (145 atoms): 53 s on 32 vCPUs (Intel Xeon).", "r²SCAN relaxation of the guest in the perfect crystal, in our DFT code, 3 runs (144 to 145 atoms): 11 to 31 s each on one H200.", "r²SCAN single point of the perfect supercell, in our DFT code, 2 runs (144 atoms): 12 to 71 s each on one H200.", "r²SCAN single point of the guest in the perfect crystal, in our DFT code (145 atoms): 90 s on one H200.", "PBEsol relaxation of the bulk, in our DFT code (1 atoms): 6 s on 16 vCPUs (AMD EPYC).", "PBEsol single point of the guest in the perfect crystal, in our DFT code (145 atoms): 71 s on one H200.", "PBEsol single point of the perfect supercell, in our DFT code (144 atoms): 40 s on one H200.", "RPBE relaxation of the bulk, in our DFT code (1 atoms): 6 s on 16 vCPUs (AMD EPYC).", "RPBE single point of the guest in the perfect crystal, in our DFT code (145 atoms): 49 s on one H200.", "RPBE single point of the perfect supercell, in our DFT code (144 atoms): 49 s on one H200.", "r²SCAN single point of the bicrystal with its guests, in our DFT code (236 atoms): 113 s on one H100.", "PBEsol single point of the bicrystal with its guests, in our DFT code (236 atoms): 61 s on one H100.", "PBEsol single points of the grains' perfect crystals, in our DFT code (1 atoms): 9 s on one H200.", "RPBE single point of the bicrystal with its guests, in our DFT code (236 atoms): 53 s on one H100.", "RPBE single points of the grains' perfect crystals, in our DFT code (1 atoms): 26 s on one H200.", "r²SCAN single point of the bicrystal, in our DFT code (234 atoms): 86 s on one H200.", "PBEsol single point of the bicrystal, in our DFT code (234 atoms): 45 s on one H200.", "RPBE single point of the bicrystal, in our DFT code (234 atoms): 47 s on one H200.", "r²SCAN transmission in our DFT code (353 atoms): 374 s on one H100.", "PBEsol transmission in our DFT code (353 atoms): 338 s on one H100.", "LAK transmission in our DFT code (353 atoms): 407 s on one H100.", "r²SCAN transmission in our DFT code (352 atoms): 348 s on one H200.", "PBEsol transmission in our DFT code (352 atoms): 301 s on one H200.", "LAK transmission in our DFT code (352 atoms): 393 s on one H200.", "r²SCAN relaxation of the boundary with its guests taken out again, in our DFT code (234 atoms): 24 s on one H100."]}